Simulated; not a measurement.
{"formula": "Rb2Fe2I7", "space_group": "Cm", "property": "Mössbauer parameters", "of": {"nucleus": "57Fe"}, "method": {"name": "r²SCAN+rVV10", "program": "dft", "known_error": ""}, "notes": ["The parameters are for atoms at rest. Velocities are for the γ ray of 14.41 keV. They are calculated without the U, on the structure and in the magnetic order that r²SCAN+U+rVV10 gave. The splitting has the sign of eQVzz, for the excited level's tabulated quadrupole moment Q of +160 mb (Stone, IAEA, INDC(NDS)-0833, 2021). A site's number counts its element's sites in the structure's order.", "The isomer shift is against α-iron, at room temperature, from the density at the nucleus by a straight line that is fitted to the measured shifts of 37 sites. A negative field opposes the moment. The field isn't given as a value for a crystal with a gap, or with O, S, F, Cl or Br, since in high-spin iron(III) salts the functional gives only about 55% of the measured one, and in high-spin iron(II) salts the orbital and dipolar parts, which are left out, can cancel most of it.", "Spin–orbit coupling is left out, which can move the gradients at and beside I. In our tests it moved some heavy elements' by next to nothing, and Bi's in Bi₂Se₃ by over half.", "The gradients are those of the magnetic state, whose order, uneven filling of the orbitals or slight distortion can give a site a gradient or an asymmetry that the structure's symmetry forbids.", "The remaining notes are on the crystal's structure and ground state.", "In our tests on five chlorides and bromides, the gap in r²SCAN with a U was up to 1.5 eV too narrow.", "With spin–orbit coupling a gap in r²SCAN+U+rVV10 is usually too narrow, so it needn't be nearer the real one than the gap without.", "r²SCAN+U+rVV10 can choose the wrong magnetic order, or give one to a crystal that really has none.", "With a U, an order of the d orbitals can distort a crystal far more than it really does."], "caution": "The crystal's structure or ground state is in some doubt; see the notes after the results.", "structure": {"cell": {"a": 12.296, "b": 12.911, "c": 7.056, "beta": 116.75}, "sites": [["Rb", "4b", 0, 0.2187, 0], ["Fe", "2a", 0.2025, 0, 0.8171], ["Fe", "2a", 0.7274, 0, 0.0491], ["I", "2a", 0.2273, 0, 0.1992], ["I", "2a", 0.492, 0, 0.8684], ["I", "2a", 0.7919, 0, 0.7511], ["I", "4b", 0.1705, 0.183, 0.6528], ["I", "4b", 0.3055, 0.3361, 0.2728]], "relaxed_in": "r²SCAN+U+rVV10 (U = 2.5 eV on Fe)", "starting_structure": "a calculated one from the Alexandria database"}, "values": {"sites": {"Fe1": {"isomer_shift_mm_per_s": 0.52, "quadrupole_splitting_mm_per_s": -0.67, "Vzz_1e21_V_per_m2": -3.74, "asymmetry": 0.69, "Vzz_axis": "at 82° to its shortest bond (to I)", "contact_hyperfine_field_T": null, "spin_moment_in_atomic_sphere_μB": 3.5}, "Fe2": {"isomer_shift_mm_per_s": 0.35, "quadrupole_splitting_mm_per_s": -0.16, "Vzz_1e21_V_per_m2": -0.95, "asymmetry": 0.43, "Vzz_axis": "at 58° to its shortest bond (to I)", "contact_hyperfine_field_T": null, "spin_moment_in_atomic_sphere_μB": 3.69}}, "mean_isomer_shift_mm_per_s": 0.44}, "ground_state": {"method": "r²SCAN+U+rVV10", "program": "dft", "energy_above_hull_meV_per_atom": 76, "magnetic_order": "antiferromagnetic"}, "notes_on_the_results": {"notes": ["At Fe1 the calculation gives a contact hyperfine field of −13.7 T.", "At Fe2 the calculation gives a contact hyperfine field of −12.3 T.", "By Löwdin's projections, Fe1's d orbitals hold 6.37 electrons, and dxy + dx²−y² − (dxz + dyz)/2 − dz² is −0.51, with z along the axis of Vzz; Fe2's d orbitals hold 6.27 electrons, and dxy + dx²−y² − (dxz + dyz)/2 − dz² is −0.06, with z along the axis of Vzz. These counts move charge from anions to cations, so they compare only between sites with like neighbours, and to about 0.03 electron. A positive imbalance makes Vzz more positive, but uneven p orbitals, which aren't counted, often outweigh it.", "The remaining notes are on the crystal's structure and ground state.", "The crystal's relaxation moved far from the starting structure.", "The crystal's relaxation began in space group C2/m with 11 atoms in the primitive cell, and didn't keep that symmetry.", "The electrons with a U may settle in several states, and this is the lowest that a search found in this cell.", "The ground state's band edges weren't searched for again with spin–orbit coupling, so its gap with that may be too wide."]}, "run_times": {"this_property": ["r²SCAN+rVV10 single point (22 atoms, 9 k-points, spin-polarised): 10 min on 4 vCPUs (Intel Xeon).", "r²SCAN+rVV10 single point, 2 runs (22 atoms, 36 k-points, spin-polarised): 5.2 to 5.5 min each on 16 vCPUs (Intel Xeon).", "r²SCAN+rVV10 single point with electric field gradients (22 atoms, 36 k-points, spin-polarised): 3.9 min on 16 vCPUs (Intel Xeon).", "Together these used 4.6 vCPU-hours."]}}